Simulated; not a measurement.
{"formula": "NiRuGe4", "space_group": "I4/mcm", "property": "electric field gradients and quadrupole couplings", "method": {"name": "r²SCAN", "program": "our DFT code", "known_error": "In our tests on 74 crystals, 83 quadrupole couplings of various elements lay typically 10% from the measured ones, and within 25% four times in five, though small ones can be far off."}, "notes": ["The gradients are for atoms at rest. Vzz is the tensor's principal value of largest size. A coupling is the size of eQVzz/h, for the isotope's tabulated quadrupole moment Q (Stone, IAEA, INDC(NDS)-0833, 2021).", "The gradient at Ni is less sure than the known error says. In our repeats of gradients over 0.3 × 10²¹ V/m² that passed our other checks, our DFT code's and VASP's sizes differed by over a quarter at 17 of 48 sites of Ni and 12 of 44 of Ir, against 4% of all others."], "caution": "Some of these results are doubtful; see the notes after them.", "values": {"sites": {"Ni": {"Vzz_1e21_V_per_m2": -3.36, "asymmetry": 0.0, "isotope": "61Ni", "quadrupole_coupling_size_MHz": 13.2, "highest_NQR_line_MHz": 6.59}, "Ru": {"Vzz_1e21_V_per_m2": 0.99, "asymmetry": 0.0, "isotope": "101Ru", "quadrupole_coupling_size_MHz": 11.1, "highest_NQR_line_MHz": 3.32}, "Ge": {"Vzz_1e21_V_per_m2": 5.69, "asymmetry": 0.59, "Vzz_axis": "at 75° to its shortest bond (to Ge)", "isotope": "73Ge", "quadrupole_coupling_size_MHz": 27.0, "highest_NQR_line_MHz": 4.36}}}, "structure": {"cell": {"a": 5.862, "c": 10.49}, "sites": [["Ni", "4c", 0, 0, 0], ["Ru", "4a", 0, 0, 0.25], ["Ge", "16l", 0.1528, 0.6528, 0.1268]], "relaxed_in": "r²SCAN", "starting_structure": "a calculated one from the Alexandria database"}, "ground_state": {"method": "r²SCAN", "program": "our DFT code", "energy_above_hull_meV_per_atom": 136, "magnetic_order": "none"}, "notes_on_the_results": {"notes": ["By Löwdin's projections, Ge's p orbital along the axis of Vzz holds 0.83 electrons, and the two across it 0.91 each on average. These counts move charge from anions to cations, so they compare only between sites with like neighbours, and to about 0.03 electron. In our tests an imbalance of under 0.2 electron followed the gradient poorly.", "At Ni and Ru, a coarser mesh of k-points may change the gradient by up to a quarter, or by 0.04 × 10²¹ V/m² where it is small."]}, "run_times": {"this_property": ["Our DFT code, r²SCAN single point with electric field gradients (12 atoms, 1,024 k-points): 19 s on 16 vCPUs (Intel Xeon).", "Our DFT code, r²SCAN single point with electric field gradients (12 atoms, 600 k-points): 37 s on 4 vCPUs (Intel Xeon).", "Our DFT code, r²SCAN single point (12 atoms, 600 k-points): 53 s on 4 vCPUs (Intel Xeon).", "Together these used 11 vCPU-minutes."]}}